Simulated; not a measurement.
{"formula": "Mo2CrSi6", "space_group": "C222", "property": "band gap", "method": {"name": "HSE06, without phonons or spin–orbit coupling, but for the values that name the coupling", "program": "dft", "known_error": "In our tests on eight compounds of Cr, Fe, Co or Ni without moments, HSE06's gap was always wider than the measured one, by 0.5 to 2.3 eV, about as much as it lay above plain r²SCAN's."}, "notes": ["Coordinates of k are in the reciprocal axes of the conventional cell.", "The remaining notes are on the crystal's structure and ground state.", "r²SCAN puts the magnetic metals Cr, Fe and Co too low in energy beside many of their compounds, so one that has been made can seem unstable, most of all where that element is among its competing phases."], "structure": {"cell": {"a": 4.505, "b": 7.878, "c": 6.486}, "sites": [["Mo", "4k", 0.25, 0.25, 0.6684], ["Cr", "2a", 0, 0, 0], ["Si", "4g", 0, 0.3383, 0], ["Si", "8l", 0.2497, 0.0807, 0.3275]], "relaxed_in": "r²SCAN", "starting_structure": "a calculated one from the Alexandria database"}, "values": {"band_gap_eV": 0.57, "gap_type": "indirect", "valence_top_at": "zone-boundary point k = (0, 1, 0.5)", "conduction_bottom_at": "zone-boundary point k = (0, 1, 0)", "least_direct_gap_eV": 0.86, "least_direct_gap_at": "zone-boundary point k = (0, 1, 0.5)", "band_gap_with_spin_orbit_eV": 0.57}, "ground_state": {"method": "r²SCAN", "program": "dft", "energy_above_hull_meV_per_atom": 49, "band_gap_eV": 0.22, "magnetic_order": "none"}, "notes_on_the_results": {"notes": ["Spin–orbit coupling doesn't change the gap in r²SCAN on this structure, and so is taken not to change HSE06's."]}, "run_times": {"this_property": ["HSE06 single point with band energies, 2 runs (9 atoms, 180 k-points): 22 s (bands at 4 k-points) and 25 s (bands at 5 k-points) on 16 vCPUs (AMD EPYC).", "r²SCAN+SOC single point with band energies (9 atoms, 144 k-points, with a search for the band edges over many further k-points): 17 s on 16 vCPUs (AMD EPYC).", "Together these used 17 vCPU-minutes.", "Of these, the runs added for a study of the band edges with spin–orbit coupling (methods run: r²SCAN+SOC) used 4.5 vCPU-minutes.", "A calculation may also rest on runs that weren't added for it."]}}